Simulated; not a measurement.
{"formula": "CoSn3Te", "space_group": "P2_1", "property": "Mössbauer parameters", "of": {"nucleus": "119Sn"}, "method": {"name": "r²SCAN+rVV10", "program": "dft", "known_error": "In our tests its isomer shifts missed 27 measured ones by 0.12 mm/s on average, and its splittings were typically a quarter off, and too large for tin(II)."}, "notes": ["The parameters are for atoms at rest. Velocities are for the γ ray of 23.87 keV. The splitting has the sign of eQVzz, for the excited level's tabulated quadrupole moment Q of −132 mb (Stone, IAEA, INDC(NDS)-0833, 2021). A site's number counts its element's sites in the structure's order.", "The hyperfine field rests on the calculated magnetic order, leaves out its orbital and dipolar parts, and isn't given as a value. At Sb in Pd₂MnSb it was 15% too large (Phys. Rev. C 13, OSTI 7362589).", "The isomer shift is against CaSnO₃ or SnO₂, from the density at the nucleus by a straight line that is fitted to the measured shifts of 27 sites. How well it ranks similar crystals hasn't been tested.", "Spin–orbit coupling is left out, which can move the gradients at and beside Sn and Te. In our tests it moved some heavy elements' by next to nothing, and Bi's in Bi₂Se₃ by over half.", "The gradients are those of the magnetic state, whose order, uneven filling of the orbitals or slight distortion can give a site a gradient or an asymmetry that the structure's symmetry forbids.", "Where the asymmetry is near 1, the signs and Vzz's axis say little.", "The remaining notes are on the crystal's structure and ground state.", "r²SCAN puts the magnetic metals Cr, Fe and Co too low in energy beside many of their compounds, so this crystal's energy above the hull may be too high."], "caution": "The crystal's structure or ground state is in some doubt; see the notes after the results.", "values": {"sites": {"Sn1": {"isomer_shift_mm_per_s": 2.43, "quadrupole_splitting_mm_per_s": 2.96, "Vzz_1e21_V_per_m2": -35.4, "asymmetry": 0.25, "Vzz_axis": "at 23° to its shortest bond (to Co)", "contact_hyperfine_field_T": null}, "Sn2": {"isomer_shift_mm_per_s": 2.35, "quadrupole_splitting_mm_per_s": 2.4, "Vzz_1e21_V_per_m2": -25.9, "asymmetry": 0.87, "Vzz_axis": "at 22° to its shortest bond (to Co)", "contact_hyperfine_field_T": null}, "Sn3": {"isomer_shift_mm_per_s": 2.51, "quadrupole_splitting_mm_per_s": 2.6, "Vzz_1e21_V_per_m2": -30.4, "asymmetry": 0.44, "Vzz_axis": "towards a neighbouring Co", "contact_hyperfine_field_T": null}}, "mean_isomer_shift_mm_per_s": 2.43}, "structure": {"cell": {"a": 6.209, "b": 5.768, "c": 7.068, "beta": 106}, "sites": [["Co", "2a", 0.0122, 0, 0.2547], ["Sn", "2a", 0.1618, 0.6897, 0.5038], ["Sn", "2a", 0.1762, 0.7849, 0.0153], ["Sn", "2a", 0.3295, 0.2745, 0.8969], ["Te", "2a", 0.3382, 0.2796, 0.3246]], "relaxed_in": "r²SCAN+rVV10", "starting_structure": "a calculated one from the Alexandria database"}, "ground_state": {"method": "r²SCAN+rVV10", "program": "dft", "energy_above_hull_meV_per_atom": 94, "magnetic_order": "ferromagnetic", "kind_of_order_is_decided_in_this_method": false}, "notes_on_the_results": {"notes": ["At Sn1 the calculation gives a contact hyperfine field of +2.1 T, counted as positive along the crystal's net spin moment.", "At Sn2 the calculation gives a contact hyperfine field of +2.7 T, counted as positive along the crystal's net spin moment.", "At Sn3 the calculation gives a contact hyperfine field of +0.4 T, counted as positive along the crystal's net spin moment.", "By Löwdin's projections, Sn1's valence shell holds 1.62 s and 2.42 p electrons, of which the p orbital along the axis of Vzz holds 1.02 electrons, and the two across it 0.70 each on average; Sn2's valence shell holds 1.56 s and 2.50 p electrons, of which the p orbital along the axis of Vzz holds 0.99 electrons, and the two across it 0.76 each on average; Sn3's valence shell holds 1.59 s and 2.37 p electrons, of which the p orbital along the axis of Vzz holds 0.96 electrons, and the two across it 0.70 each on average. These counts move charge from anions to cations, so they compare only between sites with like neighbours, and to about 0.03 electron. In our tests such counts followed large changes of a gradient, but not always those of about 10%. In a few test crystals an s electron was worth about +3.6 mm/s of shift, and a p electron −0.4.", "The remaining notes are on the crystal's structure and ground state.", "The magnetic order is undecided, since the lowest states are too close to rank with confidence. DFT often gives a metal weak moments that the real one lacks, so this one's may not be real."]}, "run_times": {"this_property": ["r²SCAN+rVV10 single point with electric field gradients, 2 runs (10 atoms, spin-polarised): 6.7 min (756 k-points) and 10 min (1,600 k-points) on 16 vCPUs (AMD EPYC).", "r²SCAN+rVV10 single point (10 atoms, 360 k-points, spin-polarised): 3.1 min on 16 vCPUs (AMD EPYC).", "Together these used 5.4 vCPU-hours."]}}